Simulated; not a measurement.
{"formula": "K3Np2O5F2", "space_group": "I4/mmm", "property": "relaxed structure and formation energy", "method": {"name": "r²SCAN", "program": "dft", "known_error": "On compounds of Pa to Cm in our tests, with or without rVV10, it missed over 50 measured formation enthalpies by 0.07 to 0.08 eV per atom and 147 volumes by 2.2% on average."}, "notes": ["A learned potential took the relaxation's first steps, and DFT finished it. No distortion of lower symmetry was looked for, except any that an order of spins or orbitals brings, so the crystal may be unstable against one.", "The values with spin–orbit coupling rest on a further run, with no atom moved and the spins started along c. All the others leave it out. With Pa to Cm we haven't tested the coupling's effect on the formation energy against measurement, and it can differ much between functionals and between programs.", "The hull is built from a list of measured and predicted phases of these elements, in the same method. Most of those were relaxed by a learned potential and then loosely by DFT, which in a few left the potential's cell as it was.", "In our tests the cohesive energies of Th to Cm missed by up to 1 eV per atom.", "A label such as K1 counts that element's sites, in the structure's order.", "The formation energy is relative to bcc K, α-Np, O₂ molecules and F₂ molecules.", "Our list of phases has no other structure of this formula, so none was compared.", "A partly filled 5f shell has several states in r²SCAN, and a calculation can end in one that is up to 0.1 eV per atom above the lowest, with another gap and another ranking of the magnetic orders.", "The moments on neptunium are the spins alone, without the orbital moment, which opposes the spin and is usually as large or larger. The real moments on neptunium, and their order, may be quite different, or they may vanish.", "Neptunium has no stable isotope, so this crystal is radioactive.", "With spin–orbit coupling a gap in r²SCAN is usually too narrow, so it needn't be nearer the real one than the gap without.", "r²SCAN can choose the wrong magnetic order, or give one to a crystal that really has none."], "caution": "Some of these results are doubtful; see the notes after them.", "values": {"formation_energy_eV_per_atom": -3.087, "energy_above_hull_meV_per_atom": 67, "cohesive_energy_eV_per_atom": 5.36, "band_gap_eV": 0.8, "gap_is_direct": true, "least_direct_gap_eV": 0.8, "density_g_per_cm3": 5.63, "volume_Å3_per_atom": 17.44, "magnetic_order": "ferromagnetic", "kind_of_order_is_decided_in_this_method": false, "net_moment_μB_per_formula_unit": 5.0, "formation_energy_with_spin_orbit_eV_per_atom": -3.102, "band_gap_with_spin_orbit_eV": 0.65, "dimensions_of_bonding": 3, "is_polar": false, "nearest_neighbours_Å": {"Np–O": 2.15, "Np–F": 2.34, "K–F": 2.59, "K–O": 2.91}, "neighbours": {"K1": "12 O (4 at 3.04 and 8 at 3.13 Å) [KO₁₂ cuboctahedron]", "K2": "5 F (1 at 2.59 and 4 at 3.05 Å) and 4 O at 2.91 Å", "Np": "5 O (4 at 2.15 and 1 at 2.16 Å) and 1 F at 2.34 Å [NpO₅F octahedron, angles 87 to 93°]", "O1": "2 Np at 2.16 Å (180° apart) and 4 K at 3.04 Å", "O2": "2 Np at 2.15 Å (174° apart) and 4 K (2 at 2.91 and 2 at 3.13 Å)", "F": "1 Np at 2.34 Å and 5 K (1 at 2.59 and 4 at 3.05 Å)"}, "shortest_distances_of_other_pairs_Å": {"K–Np": 3.68}, "lowest_mixture_of_other_formulas": [{"formula": "NpO2", "space_group": "Fm-3m", "share_of_atoms": 0.375, "formation_energy_eV_per_atom": -3.689, "structure_is_from": "the Materials Project"}, {"formula": "KF", "space_group": "Fm-3m", "share_of_atoms": 0.333, "formation_energy_eV_per_atom": -2.929, "structure_is_from": "the Materials Project"}, {"formula": "K2NpO4", "space_group": "I4/mmm", "share_of_atoms": 0.292, "formation_energy_eV_per_atom": -2.722, "structure_is_from": "the Materials Project"}], "energy_above_that_mixture_meV_per_atom": 67}, "structure": {"cell": {"a": 4.297, "c": 22.662}, "sites": [["K", "2a", 0, 0, 0], ["K", "4e", 0, 0, 0.1872], ["Np", "4e", 0, 0, 0.4046], ["O", "2b", 0, 0, 0.5], ["O", "8g", 0, 0.5, 0.1004], ["F", "4e", 0, 0, 0.3015]], "relaxed_in": "r²SCAN", "before_relaxation": {"source": "a calculated one from the Alexandria database", "space_group": "I4/mmm", "cell": {"a": 4.308, "c": 22.814}, "sites": [["K", "2a", 0, 0, 0], ["K", "4e", 0, 0, 0.1869], ["Np", "4e", 0, 0, 0.4056], ["O", "2b", 0, 0, 0.5], ["O", "8g", 0, 0.5, 0.0988], ["F", "4e", 0, 0, 0.3026]]}}, "notes_on_the_results": {"notes": ["Through its 5 O and 1 F, Np shares corners with 5 Np (Np–O–Np 174 to 180°). That count leaves out K.", "The magnetic order is undecided, since an order that lay near or below parallel spins in rougher runs has no final run on this structure.", "The gap depends on the magnetic order: on the k-points of the final runs in r²SCAN, an order with opposed spins at +5.8 meV per Np has a gap about 0.4 eV wider than the given order's.", "A distortion to a lower symmetry strains the crystal by up to 0.3% and shifts atoms by up to 0.06 Å, which is averaged out in the structure that is given. Before that averaging, half of Np has 5 O (1 at 2.14 and 4 at 2.21 Å) and half has 5 O (4 at 2.09 and 1 at 2.18 Å).", "Both edges of the gap belong to the majority spin. Its gap is called direct or indirect in the zone of the magnetic cell, which is twice as large as the crystal's primitive cell and folds its bands. r²SCAN puts the filled 5f levels of neptunium too high and the empty ones too low, so the real gap may be much wider than r²SCAN's, as it was by 1.5 to 2 eV in our tests of three dioxides."]}, "run_times": {"relaxation_and_ground_state": ["The learned potential PET-OMat, first guess at the structure, which DFT may not use (12 atoms): 8 s on 4 vCPUs (AMD EPYC).", "r²SCAN single point, 12 runs: from 21 s (12 atoms, 128 k-points, light settings) to 86 s (12 atoms, 100 k-points, spin-polarised, light settings) on 4 vCPUs (Intel Xeon), summing to 12 min.", "r²SCAN single point, 10 runs (spin-polarised): from 21 s (12 atoms, 512 k-points) to 2.2 min (24 atoms, 64 k-points, light settings) on 16 vCPUs, summing to 10 min.", "r²SCAN relaxation, 7 runs (spin-polarised): from 47 s (24 atoms, 100 k-points, 2 steps) to 5.0 min (24 atoms, 48 k-points, 10 steps) on 16 vCPUs, summing to 16 min.", "r²SCAN single point with band energies, 3 runs (24 atoms, spin-polarised): from 23 s (32 k-points, bands at 17 k-points) to 1.7 min (100 k-points, bands at 76 k-points) on 16 vCPUs, summing to 2.6 min.", "r²SCAN+SOC single point with band energies, 2 runs (24 atoms, 32 k-points): 3.0 min (bands at 17 k-points) and 19 min (with a search for the band edges over many further k-points) on 16 vCPUs.", "Together these used 14 vCPU-hours."]}}